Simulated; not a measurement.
{"material": "amorphous SiO₂/largely crystalline HfO₂ with an oxide layer of 50% Sc and 50% V", "family": "dipole layers between amorphous silica and largely crystalline hafnia", "design": {"dopant": "Sc", "codopant": "V", "share": 50}, "added_cations_1e14_per_cm2": {"Sc": 3.63, "V": 3.63}, "method": "Learned potentials made this structure. NEP89 quenched the two films, and PET-MAD relaxed them, and then, with every mass set to 25 u, melted the middle of the stack at 5000 K, held it at 3200 K for 4.5 ps, cooled it to 1400 K in 9 ps and then to 100 K, and relaxed it. r²SCAN at 500 eV (PAW, Γ point, dipole correction) then relaxed it for up to 12 steps, towards 0.12 eV/Å. Atoms tagged 0 stayed where the potentials put them, and those tagged 2 moved as one body. The undoped stacks' and crystalline oxides' values were calculated beforehand in the DFT code, with the same PAW files. A threshold shift is the vacuum step of a blank, which is the same stack with a layer of HfO₂, less this stack's.", "check_against_measurements": "This method missed its check: for six elements, differences between mean shifts were 0.32 V off, where 0.25 was allowed and predicting no change gives 0.44. That supports a large change's direction, and not its size. The other quantities are unchecked. Measured with Sc alone, in other stacks: −0.05 V for a whole film of its oxide, with fixed charge taken out (Adachi et al., ECS Transactions 11(4), 157, 2007). No measured shift was compared for V.", "limits": "There is no silicon channel, gate metal or fixed charge, and the layer was put at the interface by hand. The potentials have no explicit long-range electrostatics. PET-MAD's energies favour large dipoles more than r²SCAN's do, so it probably exaggerates differences between layers. The slab's free faces can set its gap. The melt's height is fixed by an assumed volume for each oxide, which the added thickness mostly repeats.", "note": "This is one small glass. Its step scatters from glass to glass by 0.6 to 1.2 V, depending on the layer, so only the mean of many is a prediction. A state's shares are as the DFT code divides it among the atoms, and another division would give other shares.", "zero_of_the_shifts": "The blank only adds HfO₂ to HfO₂, which should shift nothing, yet its vacuum step lies 0.26 ± 0.05 V from that of the stack with no layer, for an unknown cause. So the zero of these shifts is unsure by about that much, and those from the blank were mostly more negative than the measured ones. This layer's mean shift is negative from the blank and positive from the stack with no layer, so the calculation doesn't show which way it moves a threshold.", "threshold_shift_of_all_cells_V": {"mean": -0.174, "standard_error": 0.071, "cells": 126, "mean_from_the_stack_with_no_layer": 0.092}, "r2SCAN": {"vacuum_step_hafnia_less_silica_eV": -1.053, "slab_gap_eV": 2.221, "highest_filled_state_shares": {"O": 0.96, "Si": 0.0, "Hf": 0.04, "Sc": 0.0, "V": 0.0}, "lowest_empty_state_shares": {"O": 0.22, "Si": 0.0, "Hf": 0.03, "Sc": 0.0, "V": 0.75}, "threshold_shift_V": -0.54, "largest_force_left_eV_per_angstrom": 0.094, "dopants": {"Sc": {"effective_coordination_number": 5.55, "oxygen_bond_angstrom": 2.107, "share_of_its_oxygens_on_Si": 0.0, "share_of_its_oxygens_on_Hf": 0.82}, "V": {"effective_coordination_number": 3.79, "oxygen_bond_angstrom": 1.711, "share_of_its_oxygens_on_Si": 0.19, "share_of_its_oxygens_on_Hf": 0.5}}, "Si_O_Si_bridges": 45, "oxygens_on_one_Si": 6, "O_O_bonds": 0}, "structure_from_the_learned_potentials": {"cell_angstrom": [10.5, 10.5, 30.0], "elements": "O O O Si O O Si O O Si Si Si O O Si Si O Si O Si O Si Si Si O O Si O Si O O O Si Si O O Si O O Si O O Si O O O O O O O O O O Si O Si Si O O Si O O O O O O O O Si O O O O O O O Hf Hf Hf Hf Hf Hf O Hf O Hf O O O O Hf O Hf O O O Hf O O Hf O O O O O O Hf Hf O O O O Hf Hf O O O O O O O O O O Hf O O O O O Hf Hf Hf Hf O Hf O Hf O O O O O Hf O Sc O V Sc V Sc O O V O O O O V O O O O O O O O Sc", "tags": "100100001000001110111101111100100010100001000010111100110001100001110101211222212111111212221122221122111111212121212111212221212211222212121221111111111111111111111111", "positions_angstrom": [[1.46, 10.059, 12.844], [1.394, 6.51, 7.729], [8.62, 4.161, 5.472], [0.733, 6.214, 11.146], [8.257, 10.079, 9.011], [5.277, 7.773, 5.944], [3.845, 8.242, 6.512], [9.301, 0.424, 6.91], [5.341, 7.944, 10.627], [4.896, 7.31, 9.222], [1.675, 0.043, 9.097], [8.517, 4.153, 8.6], [9.757, 8.275, 7.643], [2.667, 0.768, 8.06], [8.476, 9.992, 10.659], [7.112, 2.252, 11.373], [3.251, 1.639, 12.635], [6.628, 7.547, 6.797], [4.318, 5.798, 9.768], [1.912, 0.92, 12.07], [3.948, 2.976, 10.169], [5.884, 8.311, 14.535], [4.367, 3.67, 6.514], [6.567, 7.637, 11.692], [10.006, 9.601, 11.104], [9.998, 5.344, 11.798], [8.438, 5.053, 11.441], [1.004, 7.518, 12.109], [2.022, 5.938, 6.347], [6.277, 7.185, 8.364], [7.576, 8.841, 11.35], [3.202, 4.806, 6.38], [3.911, 0.792, 7.05], [8.727, 9.536, 7.561], [6.513, 2.425, 9.863], [3.847, 7.892, 8.115], [0.3, 8.972, 12.438], [3.892, 2.138, 6.092], [4.679, 3.568, 8.104], [0.535, 7.675, 8.45], [0.061, 2.708, 6.641], [5.83, 2.141, 12.356], [7.195, 4.681, 6.142], [7.486, 8.92, 6.73], [1.434, 8.998, 8.694], [0.747, 5.16, 5.63], [9.768, 8.886, 13.662], [3.81, 9.864, 6.269], [0.124, 6.931, 9.818], [8.025, 0.917, 11.324], [5.844, 7.574, 13.119], [2.401, 0.155, 15.895], [7.202, 4.192, 7.68], [10.064, 4.243, 6.291], [7.41, 6.244, 11.793], [3.583, 4.598, 10.641], [5.148, 2.332, 9.032], [7.341, 6.294, 6.081], [0.371, 0.977, 8.896], [4.389, 2.78, 12.78], [2.227, 0.361, 10.572], [2.702, 7.331, 5.757], [9.688, 4.899, 7.743], [8.979, 2.593, 8.716], [5.714, 4.137, 5.664], [2.024, 5.216, 10.847], [4.087, 4.289, 12.193], [8.278, 5.032, 9.858], [9.943, 1.676, 7.765], [4.56, 3.022, 14.404], [5.21, 1.019, 8.046], [0.697, 2.024, 12.255], [9.965, 0.908, 24.528], [0.67, 7.832, 19.195], [8.629, 7.268, 18.748], [1.216, 3.301, 22.512], [2.968, 4.718, 22.994], [1.215, 2.056, 24.1], [8.221, 7.3, 24.103], [1.131, 0.947, 20.273], [6.468, 4.72, 22.993], [9.923, 9.066, 18.224], [4.774, 0.41, 19.08], [1.304, 6.481, 20.374], [8.406, 4.505, 19.217], [6.554, 3.781, 18.745], [6.178, 7.35, 20.598], [8.227, 8.55, 22.521], [10.039, 10.245, 20.933], [1.217, 5.829, 22.713], [9.968, 9.965, 23.006], [1.219, 8.55, 22.52], [4.815, 6.939, 17.3], [2.915, 5.004, 20.909], [9.971, 8.597, 24.483], [2.967, 8.599, 24.476], [8.217, 2.054, 24.098], [2.965, 3.351, 24.468], [4.137, 5.508, 18.567], [10.179, 3.59, 18.788], [9.966, 3.35, 24.474], [4.716, 0.58, 22.709], [3.444, 7.511, 20.262], [10.234, 10.166, 16.486], [8.635, 8.353, 16.545], [4.844, 3.223, 19.615], [8.035, 6.234, 20.372], [6.518, 0.126, 17.957], [4.719, 5.833, 22.705], [6.547, 5.935, 18.042], [6.464, 3.35, 24.464], [1.399, 2.418, 18.484], [2.965, 9.967, 23.002], [4.851, 8.997, 20.178], [2.972, 6.156, 24.522], [6.489, 4.848, 20.781], [8.219, 0.577, 22.714], [9.952, 5.819, 20.955], [9.656, 2.691, 17.105], [2.717, 2.24, 20.581], [2.966, 0.91, 24.524], [1.153, 4.982, 18.996], [1.214, 0.578, 22.715], [4.714, 3.306, 22.51], [6.466, 9.968, 23.002], [6.342, 10.359, 20.951], [6.468, 6.156, 24.521], [6.354, 3.454, 16.67], [8.222, 3.301, 22.512], [8.219, 5.83, 22.71], [8.781, 9.863, 15.082], [4.516, 1.507, 20.7], [4.715, 2.056, 24.094], [4.72, 7.303, 24.1], [9.967, 6.155, 24.526], [9.968, 4.716, 22.998], [8.296, 10.046, 18.88], [1.218, 7.302, 24.104], [3.355, 8.337, 17.177], [6.47, 8.598, 24.474], [3.172, 10.243, 20.909], [4.718, 8.555, 22.518], [6.464, 0.91, 24.522], [4.68, 5.917, 20.461], [5.016, 0.103, 16.521], [0.942, 1.208, 16.863], [6.278, 7.343, 15.848], [7.884, 6.828, 17.107], [8.36, 0.789, 20.484], [10.413, 2.405, 13.854], [2.871, 3.727, 19.057], [9.942, 2.193, 20.198], [9.483, 3.715, 14.281], [3.699, 9.663, 16.1], [4.318, 8.766, 14.707], [7.966, 3.548, 11.888], [7.605, 0.798, 16.377], [3.602, 3.177, 17.042], [4.69, 3.769, 15.962], [7.127, 1.891, 19.061], [5.738, 8.634, 18.331], [6.941, 9.483, 14.465], [4.422, 5.426, 15.874], [9.158, 1.248, 14.323], [1.079, 2.273, 15.012], [0.919, 10.449, 18.614], [8.724, 5.637, 16.479], [8.228, 2.581, 15.782]]}, "structure_after_r2SCAN": {"cell_angstrom": [10.5, 10.5, 30.0], "elements": "O O O Si O O Si O O Si Si Si O O Si Si O Si O Si O Si Si Si O O Si O Si O O O Si Si O O Si O O Si O O Si O O O O O O O O O O Si O Si Si O O Si O O O O O O O O Si O O O O O O O Hf Hf Hf Hf Hf Hf O Hf O Hf O O O O Hf O Hf O O O Hf O O Hf O O O O O O Hf Hf O O O O Hf Hf O O O O O O O O O O Hf O O O O O Hf Hf Hf Hf O Hf O Hf O O O O O Hf O Sc O V Sc V Sc O O V O O O O V O O O O O O O O Sc", "tags": "100100001000001110111101111100100010100001000010111100110001100001110101211222212111111212221122221122111111212121212111212221212211222212121221111111111111111111111111", "positions_angstrom": [[1.49, 10.089, 12.828], [1.394, 6.51, 7.729], [8.62, 4.161, 5.472], [0.74, 6.232, 11.15], [8.257, 10.079, 9.011], [5.277, 7.773, 5.944], [3.845, 8.242, 6.512], [9.301, 0.424, 6.91], [5.346, 7.948, 10.626], [4.896, 7.31, 9.222], [1.675, 0.043, 9.097], [8.517, 4.153, 8.6], [9.757, 8.275, 7.643], [2.667, 0.768, 8.06], [8.491, 10.0, 10.654], [7.119, 2.254, 11.371], [3.282, 1.664, 12.646], [6.628, 7.547, 6.797], [4.323, 5.799, 9.764], [1.941, 0.954, 12.063], [3.94, 2.977, 10.156], [5.943, 8.448, 14.507], [4.367, 3.67, 6.514], [6.582, 7.651, 11.684], [10.028, 9.624, 11.087], [9.999, 5.358, 11.789], [8.44, 5.064, 11.436], [1.004, 7.545, 12.102], [2.022, 5.938, 6.347], [6.277, 7.185, 8.364], [7.599, 8.838, 11.327], [3.202, 4.806, 6.38], [3.911, 0.792, 7.05], [8.727, 9.536, 7.561], [6.51, 2.432, 9.864], [3.847, 7.892, 8.115], [0.32, 9.013, 12.429], [3.892, 2.138, 6.092], [4.679, 3.568, 8.104], [0.535, 7.675, 8.45], [0.061, 2.708, 6.641], [5.848, 2.144, 12.363], [7.195, 4.681, 6.142], [7.486, 8.92, 6.73], [1.434, 8.998, 8.694], [0.747, 5.16, 5.63], [9.797, 8.958, 13.659], [3.81, 9.864, 6.269], [0.128, 6.93, 9.814], [8.031, 0.92, 11.319], [5.896, 7.639, 13.129], [2.466, 0.351, 15.849], [7.202, 4.192, 7.68], [10.064, 4.243, 6.291], [7.4, 6.242, 11.791], [3.59, 4.596, 10.639], [5.148, 2.332, 9.032], [7.341, 6.294, 6.081], [0.371, 0.977, 8.896], [4.423, 2.804, 12.807], [2.24, 0.38, 10.564], [2.702, 7.331, 5.757], [9.688, 4.899, 7.743], [8.979, 2.593, 8.716], [5.714, 4.137, 5.664], [2.033, 5.231, 10.859], [4.113, 4.294, 12.182], [8.274, 5.036, 9.853], [9.943, 1.676, 7.765], [4.63, 3.102, 14.416], [5.21, 1.019, 8.046], [0.739, 2.072, 12.235], [10.038, 1.172, 24.541], [0.755, 7.983, 19.121], [8.689, 7.452, 18.734], [1.289, 3.566, 22.525], [3.042, 4.983, 23.006], [1.289, 2.32, 24.112], [8.295, 7.565, 24.116], [1.207, 1.147, 20.264], [6.541, 4.984, 23.005], [9.986, 9.235, 18.199], [4.874, 0.624, 19.084], [1.374, 6.681, 20.357], [8.496, 4.712, 19.232], [6.661, 3.958, 18.758], [6.249, 7.565, 20.6], [8.3, 8.814, 22.533], [10.118, 10.452, 20.94], [1.291, 6.093, 22.725], [10.042, 10.229, 23.019], [1.292, 8.815, 22.532], [4.854, 7.118, 17.283], [2.985, 5.221, 20.916], [10.045, 8.861, 24.495], [3.04, 8.863, 24.489], [8.29, 2.318, 24.111], [3.039, 3.616, 24.481], [4.119, 5.762, 18.561], [10.238, 3.752, 18.762], [10.04, 3.614, 24.486], [4.79, 0.845, 22.722], [3.527, 7.729, 20.287], [10.306, 10.314, 16.464], [8.649, 8.529, 16.534], [4.925, 3.476, 19.625], [8.102, 6.452, 20.38], [6.585, 0.293, 17.936], [4.792, 6.097, 22.718], [6.585, 6.117, 18.048], [6.538, 3.614, 24.476], [1.461, 2.607, 18.455], [3.038, 10.231, 23.015], [4.929, 9.203, 20.193], [3.045, 6.42, 24.534], [6.571, 5.064, 20.784], [8.292, 0.841, 22.726], [10.02, 6.106, 20.969], [9.694, 2.842, 17.092], [2.789, 2.461, 20.552], [3.04, 1.175, 24.537], [1.198, 5.149, 19.024], [1.288, 0.843, 22.728], [4.788, 3.571, 22.522], [6.54, 10.232, 23.014], [6.415, 10.589, 20.964], [6.542, 6.421, 24.533], [6.444, 3.612, 16.675], [8.296, 3.566, 22.524], [8.293, 6.094, 22.722], [8.834, 9.997, 15.061], [4.595, 1.736, 20.697], [4.789, 2.321, 24.106], [4.793, 7.567, 24.112], [10.041, 6.419, 24.538], [10.042, 4.98, 23.01], [8.371, 10.235, 18.866], [1.292, 7.566, 24.117], [3.429, 8.538, 17.123], [6.543, 8.863, 24.486], [3.258, 10.483, 20.918], [4.791, 8.819, 22.53], [6.538, 1.174, 24.535], [4.745, 6.11, 20.456], [5.078, 0.274, 16.503], [1.004, 1.363, 16.858], [6.323, 7.508, 15.836], [7.92, 7.008, 17.117], [8.431, 0.973, 20.476], [10.46, 2.542, 13.824], [2.93, 3.934, 19.041], [10.011, 2.383, 20.186], [9.497, 3.838, 14.252], [3.764, 9.851, 16.04], [4.389, 8.954, 14.651], [7.977, 3.552, 11.872], [7.676, 0.933, 16.347], [3.709, 3.339, 17.064], [4.786, 3.902, 15.958], [7.211, 2.078, 19.06], [5.798, 8.813, 18.324], [7.005, 9.615, 14.403], [4.534, 5.555, 15.866], [9.234, 1.368, 14.3], [1.11, 2.438, 14.992], [0.966, 10.636, 18.614], [8.752, 5.808, 16.489], [8.289, 2.725, 15.749]]}, "run_times": ["melt and quench of 2 cells with the learned potential PET-MAD, 64 runs (168 atoms): 1,994 to 5,073 s each on 4 vCPUs (AMD EPYC, Intel Xeon).", "r²SCAN relaxation, 128 runs (168 atoms): 128 to 999 s each on 16 vCPUs (AMD EPYC, Intel Xeon).", "HSE06 single point, 4 runs (168 atoms): 721 to 1,553 s each on 16 vCPUs (AMD EPYC, Intel Xeon)."]}